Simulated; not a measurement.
{"formula": "C14H16CdN2O6", "space_group": "P2_1/c", "property": "effective masses", "method": {"name": "r²SCAN+rVV10 without spin–orbit coupling or phonons, as the bare bands' conductivity masses, averaged over each edge's carriers at 300 K", "program": "The DFT code and BoltzTraP2 26.3.1"}, "notes": ["A carrier's mass is the harmonic mean over directions.", "The distance to the next band is the least at one k-point, among the states within 0.1 eV of the edge.", "A density-of-states mass gives the effective density of states at 300 K, and can lie under the conductivity mass where a band isn't parabolic.", "Coordinates of k are in the reciprocal axes of the conventional cell.", "The remaining notes are on the crystal's structure and ground state.", "The gap in r²SCAN+rVV10 is typically 20 to 30% too narrow, by our tests."], "caution": "Some of these results are doubtful; see the notes after them.", "values": {"electron_mass_mₑ": 17, "electron_masses_by_direction_mₑ": {"at 8° from the normal to the bc plane": 9.5, "along b": 28, "at 8° from c": 30}, "electron_mass_within_layers_mₑ": 14, "electron_density_of_states_mass_mₑ": 15, "effective_density_of_conduction_states_at_300_K_per_cm3": 1.4e+21, "conduction_bottom_at": "near k = (0.07, 0, −0.46)", "distance_to_the_next_conduction_band_eV": 0.0, "hole_mass_mₑ": 4.3, "hole_masses_by_direction_mₑ": {"at 3° from the normal to the bc plane": 2.3, "along b": 6.1, "at 3° from c": 9.9}, "hole_mass_within_layers_mₑ": 3.3, "hole_density_of_states_mass_mₑ": 4.1, "effective_density_of_valence_states_at_300_K_per_cm3": 2.1e+20, "valence_top_at": "Γ", "distance_to_the_next_valence_band_eV": 0.02}, "structure": {"cell": {"a": 9.311, "b": 8.583, "c": 10.995, "beta": 124.15}, "sites": [["N", "4e", 0.2753, 0.0642, 0.0589], ["H", "4e", 0.023, 0.1495, 0.2214], ["H", "4e", 0.0963, 0.5162, 0.8029], ["H", "4e", 0.1795, 0.0513, 0.6412], ["H", "4e", 0.1687, 0.1709, 0.8582], ["H", "4e", 0.2781, 0.7035, 0.3427], ["H", "4e", 0.2987, 0.0398, 0.5614], ["H", "4e", 0.4015, 0.537, 0.7638], ["H", "4e", 0.4511, 0.2297, 0.415], ["Cd", "2a", 0, 0, 0], ["C", "4e", 0.141, 0.6611, 0.0281], ["C", "4e", 0.2591, 0.5263, 0.1227], ["C", "4e", 0.2885, 0.1477, 0.9632], ["C", "4e", 0.4034, 0.6644, 0.3698], ["C", "4e", 0.4154, 0.5761, 0.2689], ["C", "4e", 0.4197, 0.0305, 0.1899], ["C", "4e", 0.4468, 0.2018, -0.0043], ["O", "4e", 0.1012, 0.0635, 0.2402], ["O", "4e", 0.0961, 0.6698, 0.8966], ["O", "4e", 0.094, 0.7464, 0.5881]], "relaxed_in": "r²SCAN+rVV10", "starting_structure": "a measured one from the Crystallography Open Database"}, "ground_state": {"method": "r²SCAN+rVV10", "program": "dft", "energy_above_hull_meV_per_atom": 144, "magnetic_order": "none"}, "notes_on_the_results": {"notes": ["The conduction band comes within 0.02 eV of its bottom at Γ too."], "on_the_method": {"known_error": "We have no test on bands as narrow as its electrons' and holes', whose masses depend strongly on the functional, and whose real carriers often hop as small polarons."}}, "run_times": {"this_property": ["r²SCAN+rVV10 single point with band energies, 6 runs (78 atoms, 16 k-points): from 11 s (bands at 1 k-point) to 87 s (bands at 320 k-points) on 16 vCPUs (AMD EPYC), summing to 5.1 min.", "BoltzTraP2, band interpolation and Boltzmann transport (78 atoms, 10 bands, 422 irreducible k-points): 6 s on 4 vCPUs (AMD EPYC).", "Together these used 82 vCPU-minutes."]}}